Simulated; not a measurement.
{"formula": "Cs2PuB2O7", "space_group": "C2/c", "property": "magnetic ordering temperature, exchange couplings and magnons", "method": {"name": "r²SCAN+U (U = 1 eV on Pu) fit to collinear orders' energies, with a classical Monte Carlo", "program": "The DFT code and UppASD 6.0.2", "known_error": "Our tests had too few crystals with such spins to give its error."}, "notes": ["These values belong to the calculated collinear order, which may well not be the real one, and another order would have others.", "The couplings are from the energies of collinear orders, with the relaxed crystal held. 14 runs were made, in cells of up to 48 atoms. The k-meshes have 12 to 25 points.", "The Curie–Weiss temperature is much rougher than an ordering temperature, and can have the wrong sign where couplings compete.", "With the same couplings, quantum spins S would have mean-field and Curie–Weiss temperatures (S + 1)/S times as large as these classical ones.", "With a U the couplings and magnons may still be too strong. Classical spins order too low, which can hide that in the temperature.", "The remaining notes are on the crystal's structure and ground state.", "With spin–orbit coupling a gap in r²SCAN+U is usually too narrow, so it needn't be nearer the real one than the gap without.", "r²SCAN+U can choose the wrong magnetic order, or give one to a crystal that really has none."], "caution": "Some of these results are doubtful; see the notes after them.", "structure": {"cell": {"a": 13.19, "b": 5.325, "c": 13.329, "beta": 117.09}, "sites": [["Cs", "8f", 0.1004, 0.2166, 0.6506], ["Pu", "4c", 0.25, 0.25, 0], ["B", "8f", 0.0865, 0.2571, 0.3533], ["O", "4e", 0, 0.1692, 0.25], ["O", "8f", 0.119, 0.4993, 0.8667], ["O", "8f", 0.1317, 0.0787, 0.4353], ["O", "8f", 0.1888, 0.3153, 0.0931]], "relaxed_in": "r²SCAN+U (U = 1 eV on Pu)", "starting_structure": "a guess, made by putting other elements into another crystal's structure, and relaxing or resizing it with learned potentials"}, "values": {"curie_temperature_K": null}, "ground_state": {"method": "r²SCAN+U", "program": "dft", "energy_above_hull_meV_per_atom": 0, "magnetic_order": "ferromagnetic", "kind_of_order_is_decided_in_this_method": false}, "notes_on_the_results": {"notes": ["Because of the f moments of Pu, none of the figures below is given as a value.", "They are fitted to E = −Σ J e·e over pairs of unit vectors, so a positive J favours parallel spins. There are 6 couplings, out to 8.7 Å, which take in those of longer bonds. The fit misses the energies by 0.00 meV per spin, where those energies span 0.17 meV per spin. The spins are Pu 2.0 μB, by the orders' net moments. Spin–orbit coupling is left out, and the functional describes the f moments of Pu badly, so what follows may be far from the truth.", "The chief couplings in meV, each with the first atom's number of such neighbours: Pu–Pu +0.04 (2 at 5.32 Å), +0.01 (2 at 6.92 Å), 0.00 (4 at 7.11 Å), 0.00 (4 at 7.18 Å), +0.02 (4 at 8.73 Å).", "All of one atom's couplings add up to: Pu +0.20 meV.", "In the model this order is stable against every small turn, so no spiral, canting or other order lies lower.", "In a classical Monte Carlo (UppASD) it orders at 0.49 K, against 0.77 K in mean field. The Curie–Weiss temperature is +0.77 K for these classical spins.", "Magnons, by UppASD's linear spin-wave theory without anisotropy: their band is 0.35 meV wide, and the stiffness D of ħω = Dq² is 0.67 meV Å², the geometric mean of three principal values that run from 0.04 to 2.8. That is an exchange stiffness A of 0.00 pJ/m.", "The remaining notes are on the crystal's structure and ground state.", "The ground state's moments on plutonium are the spins alone, without the orbital moments that spin–orbit coupling brings. The real moments on plutonium, and their order, may be quite different, or they may vanish.", "The magnetic order is undecided, since the lowest states are too close to rank with confidence."]}, "run_times": {"this_property": ["r²SCAN+U single point, 13 runs (spin-polarised): from 18 s (48 atoms, 15 k-points) to 67 s (48 atoms, 12 k-points) on 16 vCPUs, summing to 7.1 min.", "r²SCAN+U single point (24 atoms, 25 k-points, spin-polarised): 41 s on 4 vCPUs (AMD EPYC).", "UppASD, classical Heisenberg Monte Carlo temperature scan with the model's ground state and spin waves (2 spins and 16 couplings per cell, supercells of some thousands of spins): 16 s on 16 vCPUs (Intel Xeon).", "Together these used 2.0 vCPU-hours."]}}